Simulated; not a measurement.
{"formula": "MgGeN2", "space_group": "I-42d", "property": "point defect", "of": {"defect": "Gd on Mg's site"}, "method": {"name": "r²SCAN supercell at one k-point, searched from several starting structures in PBEsol, relaxed in VASP, given its energies by single points in our DFT code, corrected for its size, and set against HSE06's band edges, with the 4f electrons of Gd held in the core, as many as Gd³⁺ has, but only in VASP", "program": "VASP 6.6.1 for the supercells' structures, with our DFT code for their energies, our DFT code for the band edges and the permittivity, and pydefect 0.10.1 for the correction", "known_error": "This sort of defect wasn't checked systematically, but donors' levels deeper than 0.1 eV were 0.4 eV from measured ones on average, and anion vacancies' 0.6 eV; any level at which the 4f shell of Gd gains or loses an electron is missing, and so is any charge that needs one; formation energies were 0.5 eV off for Schottky and Frenkel pairs, nearly all in halides, and a like calculation of neutral oxygen vacancies was 0.8 eV off. All those tests but the oxygen vacancies' had VASP's energies for the supercells, and not our DFT code's. The cells weren't relaxed again in our DFT code, which would usually change the energies only slightly."}, "notes": ["Charges from +1 to −1 were calculated, in a supercell of 80 atoms whose images lie 9.8 Å apart. There, at one mean-value k-point, away from Γ, VASP relaxed ten defect structures with PBEsol, and then, with r²SCAN, the best at each charge that the defect held. A relaxation stops, often at its first step in the second functional, once it is predicted to gain under 4 meV more in the first or 8 meV in the second, and that gain is counted. One that runs out of steps may have up to 50 meV left. The size correction (after Kumagai and Oba) uses a static permittivity of 8.3 to 9.7 by axis.", "The remaining notes are on the crystal's structure and ground state.", "The gap in r²SCAN is typically 20 to 30% too narrow, by our tests."], "caution": "Some of these results are doubtful; see the notes after them.", "values": {"host_band_gap_eV": 3.96, "stable_charges": [1, 0], "transition_levels": [{"charges": "+1/0", "above_valence_band_eV": 3.91, "below_conduction_band_eV": 0.05, "kind": "shallow donor"}], "formation_energy_with_fermi_level_at_valence_band_top_eV": {"+1": -0.65, "0": 3.26}, "formation_energy_with_fermi_level_in_mid_gap_eV": 1.33, "growth_for_these_energies": {"chemical_potentials_from_elements_at_0_K_eV": {"Gd": -2.59, "Mg": -0.89}, "in_equilibrium_with": ["elemental Ge", "solid Mg₃N₂ from the Materials Project", "solid GdN from the Materials Project"]}}, "structure": {"cell": {"a": 4.681, "c": 8.559}, "sites": [["Mg", "4a", 0, 0, 0], ["Ge", "4b", 0, 0, 0.5], ["N", "8d", 0.2889, 0.25, 0.125]], "relaxed_in": "r²SCAN", "starting_structure": "a calculated one from the Alexandria database"}, "ground_state": {"method": "r²SCAN", "program": "our DFT code", "energy_above_hull_meV_per_atom": 27, "magnetic_order": "none"}, "notes_on_the_results": {"notes": ["Aligned by the mean electrostatic potential, HSE06's valence-band top lies 0.58 eV below r²SCAN's, and its conduction-band bottom 0.17 eV above r²SCAN's, whose gap is 3.21 eV with the supercell's settings. Unless it is said below, a deep level stays put while those edges move, so its depth changes by that edge's shift.", "The formation energies and levels are from single points in our DFT code with r²SCAN, at the same k-point, on the structures that VASP relaxed: the perfect cell's and the defect's at charges of +1 and −1. The elements' energies are our DFT code's too, as the chemical potentials are. The structures, the spins, the orbitals that decide which states count and the band masses are VASP's. So are r²SCAN's own gap and band edges above. In our DFT code, Gd's seven 4f electrons are in the valence, with their spins parallel to any others.", "The level (+1/0) is shallow: no deeper state of its electron was found by a search that began in PBEsol, and a hydrogen-like model with a calculated band mass of 0.25 free-electron masses binds it by roughly 0.046 eV.", "At a charge of +1, it has 4 N at 2.23 Å, where Mg had 4 N at 2.08 Å.", "By these energies the crystal can't form from N₂ at 1000 K and 1 bar (−1.03 eV for N), so the growth that needs the least of that gas is taken, whether or not it is the best.", "In VASP the 4f electrons of Gd are held in the core, so any band edge, level or trapping that they would bring is left out. At a charge of −1 the extra electrons spread widely from each of the search's usual starting structures that settled in PBEsol, whose conduction band lies too low. So three distorted starting structures were relaxed again at a k-point where that band lies 0.67 eV higher. The lowest structure that kept those electrons localised was relaxed in r²SCAN at the usual k-point, and kept them there too.", "With the Fermi level at the valence-band top, the formation energy is 8.28 eV at a charge of −1. By these runs that charge is never stable, and in a larger cell the defect may not keep it.", "With the Fermi level less than 0.65 eV above the valence-band top its energy is below zero, so it would form until it had pushed the Fermi level back.", "Only the nearest neighbours are listed, so longer bonds may be left out. HSE06 often makes so wide a gap too narrow, by a few tenths of an eV or, in the widest, by over 2 eV, so levels may lie further from one edge or both than is given, and one just inside the true gap may be missed. The edges' error also passes into the formation energies of charged states, and of those with a shallow or localised carrier.", "The remaining notes are on the crystal's structure and ground state.", "The crystal lies 27 meV per atom above another structure of this formula, one from the Materials Project in space group Pna2_1."]}, "run_times": {"this_property": ["Our DFT code, r²SCAN single point (8 atoms, 5×5×5 k-mesh): 5 s on 4 vCPUs (AMD EPYC).", "Our DFT code, HSE06 single point with band energies (8 atoms, 75 k-points, bands at 2 k-points): 18 s on 16 vCPUs (AMD EPYC).", "Our DFT code, r²SCAN single point with band energies (8 atoms, 6×6×6 k-mesh, bands at 4 k-points): 6 s on 4 vCPUs (AMD EPYC).", "Our DFT code, r²SCAN DFPT Γ-point phonons, permittivity and Born charges with their ground state (8 atoms, 5×5×5 k-mesh, further k-points of its own for the field's response): 35 s on 4 vCPUs (AMD EPYC).", "pydefect, finite-size charge corrections, 16 runs: 2 to 3 s each on 4 vCPUs (Intel Xeon), summing to 37 s.", "Our DFT code, r²SCAN single point, 3 runs (80 atoms, 1 k-point): from 38 s to 49 s (both of those: spin-polarised, charged cell) on 4 vCPUs (Intel Xeon), summing to 2.1 min.", "Its runs, timed or not, include those on the perfect crystal, and any on an element, but not those behind its hull of competing phases."]}}